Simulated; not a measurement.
{"formula": "C16H14CoN2O5", "space_group": "P-1", "property": "orbital make-up of the electronic states", "method": {"name": "r²SCAN+rVV10, with Löwdin's projections of the states", "program": "our DFT code", "known_error": "In our tests on 61 crystals, our DFT code and VASP agreed within 0.05 eV on a centre and 1 point on a share nine times in ten, but another choice of orbitals often changes a share by 10 to 60% of itself, and typically moves a centre by 0.1 eV, or by 0.3 for an early metal's d and 0.7 for a metal's p."}, "notes": ["Our DFT code projects the states on free atoms' orbitals, made orthogonal by Löwdin's method, and our own script averages over energy, so counts and shares are approximate.", "A shell's centre is the mean energy of the middle 80% of its filled states, over all its element's atoms, and its marks are the means around their 10% and 90% points. Its count includes its share of the bonds, so a formally empty shell has one too.", "What a shell has below the lowest energy that is counted, as in the 2s bands of N, O and F, is left out, so its count can be short.", "Energies are from the valence-band top, and states are counted down to −12 eV. A shell may have gaps between its marks, so its centre is a mean and needn't be a level. Weight in a distant band can pull a mark far out, and the centre too.", "The shares of the highest filled and the lowest empty state are means over any states that are degenerate with them. Those within 0.3 eV can differ, since a flatter band nearby can outweigh that state.", "The rest of the states lies in shells that aren't named, such as most elements' outer s, or in no orbital, as between the atoms. Most metals' empty p shells aren't projected on, so their neighbours' counts and shares take in part of that weight.", "The remaining notes are on the crystal's structure and ground state.", "Without a U, the gap in r²SCAN+rVV10 of a compound with moments on an open d shell can be several times too narrow.", "r²SCAN+rVV10 can choose the wrong magnetic order, or give one to a crystal that really has none."], "caution": "The crystal's structure or ground state is in some doubt; see the notes after the results.", "structure": {"cell": {"a": 7.391, "b": 10.174, "c": 10.158, "alpha": 97.11, "beta": 106.31, "gamma": 100.75}, "sites": [["N", "2i", 0.0169, 0.3139, 0.1402], ["N", "2i", 0.3935, 0.3935, 0.2798], ["H", "2i", 0.0176, 0.238, 0.801], ["H", "2i", 0.0875, 0.0955, 0.589], ["H", "2i", 0.1762, 0.0991, 0.9536], ["H", "2i", 0.1688, 0.4094, 0.5323], ["H", "2i", 0.2043, 0.8756, 0.5368], ["H", "2i", 0.2257, 0.8381, 0.9655], ["H", "2i", 0.2612, 0.1265, 0.756], ["H", "2i", 0.3098, 0.4292, 0.9316], ["H", "2i", 0.3272, 0.8352, 0.3346], ["H", "2i", 0.3612, 0.0274, 0.5395], ["H", "2i", 0.3434, 0.6521, 0.6401], ["H", "2i", 0.3875, 0.1146, 0.0589], ["H", "2i", 0.3529, 0.2303, 0.5535], ["H", "2i", 0.4453, 0.6823, 0.0147], ["Co", "2i", 0.2172, 0.1979, 0.2123], ["C", "2i", 0.0218, 0.4533, 0.8343], ["C", "2i", 0.028, 0.9535, 0.7146], ["C", "2i", 0.0687, 0.6872, 0.2201], ["C", "2i", 0.0908, 0.4491, 0.1877], ["C", "2i", 0.1709, 0.0467, 0.6677], ["C", "2i", 0.1701, 0.7291, 0.9304], ["C", "2i", 0.2196, 0.5018, 0.9109], ["C", "2i", 0.2606, 0.7279, 0.2944], ["C", "2i", 0.2929, 0.4919, 0.2631], ["C", "2i", 0.2935, 0.6397, 0.9581], ["C", "2i", 0.295, 0.9706, 0.6054], ["C", "2i", 0.3216, 0.4347, 0.5913], ["C", "2i", 0.3781, 0.6312, 0.3181], ["C", "2i", 0.4184, 0.57, 0.6508], ["C", "2i", 0.4236, 0.3342, 0.605], ["C", "2i", 0.451, 0.9318, 0.7161], ["O", "2i", 0.0079, 0.0082, 0.1729], ["O", "2i", 0.0613, 0.1618, 0.3591], ["O", "2i", 0.2843, 0.1652, 0.0262], ["O", "2i", 0.4226, 0.1147, 0.3265], ["O", "2i", 0.4452, 0.9454, 0.8388]], "relaxed_in": "r²SCAN+rVV10", "starting_structure": "a measured one from the Crystallography Open Database"}, "values": {"filled_shells": {"N 2p": {"electrons_per_atom": 3.3, "centre_eV": -5.34, "lower_mark_eV": -8.9, "upper_mark_eV": -2.4}, "H 1s": {"electrons_per_atom": 0.6, "centre_eV": -6.56, "lower_mark_eV": -9.5, "upper_mark_eV": -4.0}, "Co 3d": {"electrons_per_atom": 7.2, "centre_eV": -1.78, "lower_mark_eV": -4.8, "upper_mark_eV": 0.0}, "C 2p": {"electrons_per_atom": 2.5, "centre_eV": -5.89, "lower_mark_eV": -9.2, "upper_mark_eV": -2.6}, "O 2p": {"electrons_per_atom": 4.8, "centre_eV": -4.35, "lower_mark_eV": -8.2, "upper_mark_eV": -1.7}}, "shares_within_0.3_eV_of_the_valence_band_top_percent": {"Co 3d": 73, "O 2p": 13, "C 2p": 6, "N 2p": 5, "H 1s": 1, "the rest": 3}, "shares_within_0.3_eV_of_the_conduction_band_bottom_percent": {"C 2p": 61, "Co 3d": 18, "N 2p": 16, "O 2p": 1, "the rest": 3}, "shares_of_the_highest_filled_state_percent": {"Co 3d": 90, "O 2p": 7, "C 2p": 3, "the rest": 1}, "shares_of_the_lowest_empty_state_percent": {"C 2p": 67, "N 2p": 21, "Co 3d": 7, "the rest": 4}}, "ground_state": {"method": "r²SCAN+rVV10", "program": "our DFT code", "energy_above_hull_meV_per_atom": 154, "magnetic_order": "antiferromagnetic", "kind_of_order_is_decided_in_this_method": false}, "notes_on_the_results": {"notes": ["The remaining notes are on the crystal's structure and ground state.", "Its volume ends 6% smaller than in the measured structure from which it began. The calculation leaves out thermal and zero-point expansion.", "The magnetic order is undecided, since the lowest states are too close to rank with confidence."]}, "run_times": {"this_property": ["Our DFT code, r²SCAN+rVV10 single point with density of states (76 atoms, 36 k-points, 288-point k-mesh for the density of states, spin-polarised): 17 min on 16 vCPUs (AMD EPYC)."]}}